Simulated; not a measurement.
{"material": "amorphous Si₂₈Te₆₅Se₇", "family": "selector and phase-change alloys", "design": {"base": "Te", "second": "Se", "second_percent": 7, "third": "Si", "third_percent": 28, "fourth": null, "fourth_percent": 0}, "nominal_atomic_percent": {"Se": 7.0, "Si": 28.0, "Te": 65.0}, "method": "A learned potential (a NEP) cooled 6 melts of about 100 atoms (starting temperature 1200 K) at 0.7 K/ps, under 0.3 GPa, and another, PET-MAD, annealed them. r²SCAN+rVV10 then relaxed each glass's atoms and volume at 0 K. The melts were cooled under a load, which was chosen to bring six trial glasses near their measured densities. So fast a quench leaves more disorder than a real glass has, and the composition may really crystallise or unmix. VASP then calculated the cells in r²SCAN+rVV10 at one k-point, without spin. A cell counts as relaxed if no force is over 0.15 eV/Å. A learned potential proposes how the ions follow a strain or a field, and directions in which it slides are pinned. That can leave one cell's modulus a fifth too high. The moduli are Voigt's averages, an upper bound. Neighbours are counted within 0.4 Å of the sum of their covalent radii but not across four-membered rings, and their means are over the atoms. The mean bond length averages each kind of bond's median. The formation energy is from the elements' crystals and molecules, whose runs had their own cutoff and k-meshes, with no correction. The electrons' responses are plain r²SCAN's. The spectrum is of independent electrons on a finer mesh, with the empty bands raised by HSE06's shift. Tauc's line is fitted where α is 100,000 to 400,000 per cm. The index is at 1550 nm, from that spectrum alone. The index leaves out the defects' absorption, below the Tauc gap or under 0.25 eV in r²SCAN. A nearly gapless cell's index can be a fifth from the others'.", "check_against_measurements": {"summary": "Against measurements on chalcogenide films and glasses, this method's mean error, and its root-mean-square error in a change, were: density 3% low and 4% (32 cases, and 1 with no value); Young's modulus 14% low and 20% (32 cases); index 7% high and 11% (18 cases); dielectric constant κ 4% high and 24% (8 cases, and 2 with no value); Tauc gap 22% low and 29% (27 cases). Over amorphous materials of all sorts, they were 1% high and 2% for 50 bond lengths, and 1% high and 13% for 53 coordination numbers. Between like materials the Tauc gap did no better than predicting no change. There were too few cases to judge dielectric constant κ. No formation energy or thermal conductivity was compared.", "properties": {"density": {"bar": "met", "least_change_taken_as_resolved": "10%"}, "Young's modulus": {"bar": "missed, with an error in a change of 20%, against a bar of 13% and 44% for predicting no change", "least_change_taken_as_resolved": "22%"}, "refractive index": {"bar": "missed, with an error in a change of 11%, against a bar of 3.5% and 22% for predicting no change", "least_change_taken_as_resolved": "13%"}, "mean bond length": {"bar": "missed, with an error in a change of 2.7% among films, against a bar of 2% and 22% for predicting no change", "least_change_taken_as_resolved": "4%"}, "mean coordination number": {"bar": "missed, with an error in a change of 13% (15% among films), against a bar of 10% and 69% for predicting no change", "least_change_taken_as_resolved": "17%"}}, "failed": {"Tauc gap, between like materials": "an error in a change of 29%, against a bar of 9% and 24% for predicting no change"}}, "remarks": ["Tauc's line is fitted to the cells' mean r²SCAN spectrum of independent electrons, raised by that much, where α is 100,000 to 400,000 cm⁻¹."], "density_g_per_cm3": {"mean": 4.457, "standard_error": 0.03, "cells": 6}, "youngs_modulus_gpa": {"mean": 15.138, "standard_error": 0.477, "cells": 6}, "refractive_index": {"mean": 2.937, "standard_error": 0.036, "cells": 4}, "static_dielectric_constant": {"mean": 11.268, "standard_error": 0.402, "cells": 4}, "tauc_gap_ev": {"mean": 1.237, "standard_error": 0.039, "cells": 4}, "mean_coordination": {"mean": 2.58, "standard_error": 0.01, "cells": 6}, "mean_bond_length_angstrom": {"mean": 2.545, "standard_error": 0.002, "cells": 6}, "formation_energy_ev_per_atom": {"mean": -0.014, "standard_error": 0.003, "cells": 6}, "reuss_lower_bound_on_youngs_modulus_gpa": 13.19, "neighbours": {"Se": {"Si": {"number": 1.881, "median_distance_angstrom": 2.301}, "Te": {"number": 0.119, "median_distance_angstrom": 2.58}}, "Si": {"Se": {"number": 0.47, "median_distance_angstrom": 2.301}, "Si": {"number": 0.357, "median_distance_angstrom": 2.349}, "Te": {"number": 3.173, "median_distance_angstrom": 2.532}}, "Te": {"Si": {"number": 1.367, "median_distance_angstrom": 2.532}, "Te": {"number": 0.651, "median_distance_angstrom": 2.795}}}, "spectrum": {"note": "Near and below the gap it includes the defect states that so fast a quench leaves.", "photon_energy_ev": [0.2, 0.7, 1.2, 1.7, 2.2, 2.7, 3.2, 3.7, 4.2], "epsilon_2": [0.0, 0.0, 0.417, 2.259, 5.234, 7.763, 8.462, 7.756, 8.04]}, "notes_on_the_results": {"remarks": ["HSE06's highest filled and lowest empty levels at Γ, which may be a defect's, lie 1.22, 1.29, 1.10, 0.93 eV apart in the cells. It puts the six levels on each side of the gap 0.43 eV further apart, on average, than r²SCAN does.", "The cells' own indices are 2.895, 3.038, 2.878, 2.935, and those cells' mean density is 4.447 g/cm³."]}, "run_times": ["melt and quench on a learned NEP in LAMMPS, and an anneal on PET-MAD-S 1.6, 6 runs (100 atoms): 985 to 1,109 s each on 4 vCPUs (AMD EPYC).", "r²SCAN+rVV10 relaxation in VASP, 6 runs (100 atoms): 670 to 1,442 s each on 16 vCPUs (AMD EPYC, Intel Xeon).", "r²SCAN response to a field in VASP, 4 runs (100 atoms): 1,415 to 3,661 s each on 16 vCPUs (AMD EPYC, Intel Xeon).", "r²SCAN+rVV10 force constants in VASP, 4 runs (100 atoms): 717 to 984 s each on 16 vCPUs (AMD EPYC, Intel Xeon).", "r²SCAN+rVV10 elastic constants in VASP, 6 runs (100 atoms): 938 to 1,477 s each on 16 vCPUs (AMD EPYC, Intel Xeon).", "HSE06 levels in VASP, 4 runs (100 atoms): 191 to 285 s each on 16 vCPUs (AMD EPYC, Intel Xeon).", "r²SCAN optical spectrum in VASP, 4 runs (100 atoms): 469 to 1,209 s each on 16 vCPUs (AMD EPYC, Intel Xeon)."]}